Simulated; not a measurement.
{"formula": "YAgOS", "space_group": "Pcca", "property": "effective masses", "method": {"name": "r²SCAN without spin–orbit coupling or phonons, as the bare bands' conductivity masses, averaged over each edge's carriers at 300 K", "program": "The DFT code and BoltzTraP2 26.3.1", "known_error": "In our tests against HSE06 with spin–orbit coupling, r²SCAN's mean masses were 8% off for the electrons of 12 semiconductors and 13% off for the holes of nine, which were mostly too light."}, "notes": ["A carrier's mass is the harmonic mean over directions.", "The distance to the next band is the least at one k-point, among the states within 0.1 eV of the edge.", "Coordinates of k are in the reciprocal axes of the conventional cell.", "The remaining notes are on the crystal's structure and ground state.", "r²SCAN puts Cu's and Ag's filled d levels too high, so such a compound's gap is typically 0.6 to 1.1 eV too narrow, and can close."], "structure": {"cell": {"a": 5.407, "b": 9.302, "c": 5.518}, "sites": [["Ag", "4d", 0.25, 0, 0.1328], ["Y", "4c", 0, 0.3796, 0.25], ["O", "4e", 0.25, 0.5, 0.001], ["S", "4c", 0, 0.787, 0.25]], "relaxed_in": "r²SCAN", "starting_structure": "a calculated one from the Open Quantum Materials Database"}, "values": {"electron_mass_mₑ": 1.5, "electron_masses_by_direction_mₑ": {"along b": 1.2, "along c": 1.4, "along a": 2.1}, "electron_density_of_states_mass_mₑ": 1.5, "effective_density_of_conduction_states_at_300_K_per_cm3": 4.8e+19, "conduction_bottom_at": "Γ", "distance_to_the_next_conduction_band_eV": 0.0, "hole_mass_mₑ": 1.2, "hole_masses_by_direction_mₑ": {"along a": 0.8, "along c": 1.3, "along b": 2.3}, "hole_density_of_states_mass_mₑ": 1.3, "effective_density_of_valence_states_at_300_K_per_cm3": 3.8e+19, "valence_top_at": "zone-boundary point k = (0, 0.5, 0)", "distance_to_the_next_valence_band_eV": 0.01}, "ground_state": {"method": "r²SCAN", "program": "dft", "energy_above_hull_meV_per_atom": 52, "magnetic_order": "none"}, "notes_on_the_results": {"notes": ["The remaining notes are on the crystal's structure and ground state.", "The crystal's relaxation began in space group Pba2 with 16 atoms in the primitive cell, and ended within 0.03 Å of the higher symmetry of space group Pcca."]}, "run_times": {"this_property": ["r²SCAN single point with band energies, 6 runs (16 atoms, 36 k-points): from 11 s (bands at 50 k-points) to 19 s (bands at 320 k-points) on 16 vCPUs, summing to 88 s.", "BoltzTraP2, band interpolation and Boltzmann transport (16 atoms, 8 bands, 642 irreducible k-points): 14 s on 4 vCPUs (AMD EPYC).", "Together these used 24 vCPU-minutes."]}}